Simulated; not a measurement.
{"formula": "(NH4)2PO3F·H2O", "space_group": "P2_1/c", "property": "band gap", "method": {"name": "HSE06, without phonons or spin–orbit coupling, but for the values that name the coupling", "program": "dft", "known_error": "In our tests on crystals of molecules or rare-gas atoms, HSE06's gap was 2 to 4.6 eV narrower than our G₀W₀'s and 3.8 narrower than one measured band gap, though 0.3 above one edge of absorption."}, "notes": ["Coordinates of k are in the reciprocal axes of the conventional cell."], "values": {"band_gap_eV": 6.83, "gap_type": "indirect, but nearly direct", "valence_top_at": "zone-boundary point k = (0.5, 0, 0)", "conduction_bottom_at": "Γ", "least_direct_gap_eV": 6.86, "least_direct_gap_at": "Γ", "band_gap_with_spin_orbit_eV": 6.83}, "structure": {"cell": {"a": 6.194, "b": 8.169, "c": 12.647, "beta": 99.34}, "sites": [["N", "4e", 0.1795, 0.1823, 0.3551], ["N", "4e", 0.214, 0.6796, 0.402], ["H", "4e", 0.0558, 0.7154, 0.4072], ["H", "4e", 0.0412, 0.1119, 0.3305], ["H", "4e", 0.1734, 0.2115, 0.8101], ["H", "4e", 0.1931, 0.2091, 0.4362], ["H", "4e", 0.2129, 0.5893, 0.345], ["H", "4e", 0.2878, 0.6378, 0.4768], ["H", "4e", 0.3014, 0.7222, 0.8787], ["H", "4e", 0.335, 0.0681, 0.0941], ["H", "4e", 0.3098, 0.1088, 0.3433], ["H", "4e", 0.399, 0.5693, 0.6778], ["P", "4e", 0.2984, 0.0803, 0.6379], ["O", "4e", 0.157, 0.0362, 0.7209], ["O", "4e", 0.2233, 0.2342, 0.5755], ["O", "4e", 0.3837, 0.546, 0.6011], ["O", "4e", 0.4582, 0.5732, 0.8217], ["F", "4e", 0.2538, 0.5626, 0.0509]], "relaxed_in": "r²SCAN+rVV10", "starting_structure": "a measured one from the Crystallography Open Database"}, "ground_state": {"method": "r²SCAN+rVV10", "program": "dft", "energy_above_hull_meV_per_atom": 11, "band_gap_eV": 5.53, "magnetic_order": "none"}, "notes_on_the_results": {"notes": ["Spin–orbit coupling doesn't change the gap in r²SCAN on this structure, and so is taken not to change HSE06's."]}, "run_times": {"this_property": ["HSE06 single point with band energies (72 atoms, 12 k-points, bands at 6 k-points): 69 s on 16 vCPUs (Intel Xeon).", "r²SCAN single point, 2 runs (72 atoms): 10 s (16 k-points) and 27 s (72 k-points) on 16 vCPUs (Intel Xeon).", "r²SCAN single point with band energies, 2 runs (72 atoms, 16 k-points): 25 s (bands at 28 k-points) and 33 s (bands at 90 k-points) on 16 vCPUs (Intel Xeon).", "r²SCAN+SOC single point with band energies (72 atoms, 16 k-points, with a search for the band edges over many further k-points): 23 s on 16 vCPUs (AMD EPYC).", "Together these used 50 vCPU-minutes.", "Of these, the runs added for a study of the band edges with spin–orbit coupling (methods run: r²SCAN, r²SCAN+SOC) used 31 vCPU-minutes.", "A calculation may also rest on runs that weren't added for it."]}}